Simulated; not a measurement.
{"formula": "YGaSi", "space_group": "I4_1md", "property": "relaxed structure and formation energy", "method": {"name": "r²SCAN", "program": "dft", "known_error": "On alloys and other crystals with few anions or none in our tests, it missed measured formation enthalpies by 0.05 eV per atom and volumes by 1.5% on average. Its competing phases and elements may have used any of our builds. Put on one zero, their energies agreed within 0.13 meV per atom in nine of ten, but about one magnetic run in fifty ended in another state."}, "notes": ["A learned potential took the relaxation's first steps, and DFT finished it. No distortion of lower symmetry was looked for, except any that an order of spins or orbitals brings, so the crystal may be unstable against one.", "The hull is built from a list of measured and predicted phases of these elements, in the same method. Most of those were relaxed by a learned potential and then loosely by DFT, which in a few left the potential's cell as it was.", "In our tests the cohesive energies of 22 transition metals missed by 0.4 eV per atom on average, and a compound carries its elements' errors in proportion.", "The states at the Fermi level are averaged over about 0.1 eV.", "The formation energy is relative to hcp Y (ferromagnetic in r²SCAN, unlike the real metal; the moments lower that metal by about 40 meV per Y atom), α-Ga and diamond Si."], "values": {"formation_energy_eV_per_atom": -0.726, "energy_above_hull_meV_per_atom": 7, "cohesive_energy_eV_per_atom": 4.6, "band_gap_eV": 0.0, "states_at_fermi_level_per_eV_per_atom": 0.15, "unenhanced_sommerfeld_coefficient_mJ_per_K2_per_mol_of_atoms": 0.36, "density_g_per_cm3": 5.25, "volume_Å3_per_atom": 19.67, "magnetic_order": "none", "dimensions_of_bonding": 3, "is_polar": true, "nearest_neighbours_Å": {"Ga–Si": 2.34, "Y–Ga": 3.11}, "neighbours": {"Y": "6 Ga (2 at 3.11 and 4 at 3.12 Å) and 6 Si at 3.12 Å", "Ga": "3 Si (1 at 2.34 and 2 at 2.36 Å) and 6 Y (2 at 3.11 and 4 at 3.12 Å)", "Si": "3 Ga (1 at 2.34 and 2 at 2.36 Å) and 6 Y at 3.12 Å"}, "lowest_mixture_of_other_formulas": [{"formula": "Y3Ga4Si2", "space_group": "C2/m", "share_of_atoms": 0.75, "formation_energy_eV_per_atom": -0.749, "structure_is_from": "Alexandria"}, {"formula": "Y3Si5", "space_group": "P-62c", "share_of_atoms": 0.222, "formation_energy_eV_per_atom": -0.725, "structure_is_from": "our own calculations"}, {"formula": "Si", "share_of_atoms": 0.028}], "energy_above_that_mixture_meV_per_atom": -3}, "structure": {"cell": {"a": 4.096, "c": 14.074}, "sites": [["Y", "4a", 0, 0, 0], ["Ga", "4a", 0, 0, 0.4167], ["Si", "4a", 0, 0, 0.5829]], "relaxed_in": "r²SCAN", "before_relaxation": {"source": "a calculated one from the Alexandria database", "space_group": "I4_1md", "cell": {"a": 4.106, "c": 14.168}, "sites": [["Y", "4a", 0, 0, 0], ["Ga", "4a", 0, 0, 0.4166], ["Si", "4a", 0, 0, 0.5827]]}}, "notes_on_the_results": {"notes": ["The crystal lies 7 meV per atom above another structure of this formula, one from Alexandria in space group Imma. That structure has a formation energy of −0.733 eV per atom and 19.8 Å³ per atom, and is listed with 6 atoms in its primitive cell. On its own mesh of k-points, that structure's gap is zero in r²SCAN.", "The relaxed crystal is itself among the listed phases, one built by analogy with a form of SmGaSi.", "No lower state came from starting with parallel spins.", "It has no gap, as the valence and conduction bands overlap, by at least 0.35 eV."]}, "run_times": {"relaxation_and_ground_state": ["The learned potential PET-MAD, first guess at the structure, which DFT may not use (6 atoms): 13 s on 4 vCPUs (AMD EPYC).", "r²SCAN single point, 5 runs (6 atoms): from 6 s (288 k-points, light settings) to 13 s (800 k-points) on 4 vCPUs (AMD EPYC), summing to 50 s.", "r²SCAN relaxation (6 atoms, 400 k-points, 5 steps): 16 s on 4 vCPUs (AMD EPYC).", "r²SCAN relaxation (6 atoms, 800 k-points, 4 steps): 7 s on 16 vCPUs (AMD EPYC).", "r²SCAN single point with band energies, 3 runs (6 atoms, 400 k-points): from 11 s (bands at 57 k-points) to 18 s (bands at 172 k-points) on 4 vCPUs (AMD EPYC), summing to 40 s.", "r²SCAN single point with band energies (6 atoms, 400 k-points, bands at 547 k-points): 13 s on 16 vCPUs (AMD EPYC).", "Together these used 13 vCPU-minutes."]}}